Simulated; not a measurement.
{"formula": "C20H20N6NiO10", "space_group": "P-1", "property": "relaxed structure and formation energy", "method": {"name": "r²SCAN+rVV10", "program": "dft", "known_error": "On molecular and organic crystals with hydrogen in our tests, none with a Hubbard U, it put 14 formation energies 0.1 eV per atom below their measured enthalpies, and made volumes 5% too small, on average. Its competing phases and elements may have used any of our builds. Put on one zero, their energies agreed within 0.13 meV per atom in nine of ten, but about one magnetic run in fifty ended in another state."}, "notes": ["The hull is built from a list of measured and predicted phases of these elements, in the same method. Most of those were relaxed by a learned potential and then loosely by DFT, which in a few left the potential's cell as it was.", "In our tests the cohesive energies of 22 transition metals missed by 0.4 eV per atom on average, and a compound carries its elements' errors in proportion.", "The formation energy leaves out zero-point energy, which matters with so much hydrogen, and in our tests those of compounds rich in N–H bonds lay 0.06 to 0.19 eV per atom below their measured enthalpies.", "The cohesive energy is relative to free atoms, and not to free molecules.", "An organic compound can lie far above the hull and still keep, since its bonds change only over high barriers.", "The groups are judged by their atoms' distances, and leave out bonds to metals.", "A label such as C1 counts that element's sites, in the structure's order.", "The formation energy is relative to ferromagnetic fcc Ni, graphite, O₂ molecules, N₂ molecules and H₂ molecules.", "Our list of phases has no other structure of this formula, so none was compared.", "Without a U, the gap in r²SCAN+rVV10 of a compound with moments on an open d shell can be several times too narrow.", "r²SCAN+rVV10 can choose the wrong magnetic order, or give one to a crystal that really has none."], "caution": "Some of these results are doubtful; see the notes after them.", "structure": {"cell": {"a": 5.568, "b": 7.726, "c": 12.464, "alpha": 77.7, "beta": 89.61, "gamma": 89.21}, "sites": [["Ni", "1a", 0, 0, 0], ["C", "2i", 0.0596, 0.6216, 0.1247], ["C", "2i", 0.1708, 0.995, 0.2283], ["C", "2i", 0.2162, 0.8934, 0.4299], ["C", "2i", 0.2846, 0.5074, 0.8896], ["C", "2i", 0.2982, 0.3339, 0.943], ["C", "2i", 0.3093, 0.8941, 0.3256], ["C", "2i", 0.3354, 0.8088, 0.5238], ["C", "2i", 0.3545, 0.2846, 0.5919], ["C", "2i", 0.4488, 0.2767, 0.4893], ["C", "2i", 0.4777, 0.1985, 0.6848], ["O", "2i", 0.0095, 0.9167, 0.7519], ["O", "2i", 0.1323, 0.4454, 0.4031], ["O", "2i", 0.2416, 0.9827, 0.1332], ["O", "2i", 0.2895, 0.9114, 0.918], ["O", "2i", 0.3848, 0.335, 0.3021], ["N", "2i", 0.0573, 0.5327, 0.8475], ["N", "2i", 0.0817, 0.2546, 0.9337], ["N", "2i", 0.3129, 0.3587, 0.3914], ["H", "2i", 0.0106, 0.3508, 0.196], ["H", "2i", 0.0472, 0.9619, 0.4341], ["H", "2i", 0.2424, 0.6389, 0.1476], ["H", "2i", 0.1878, 0.3557, 0.5977], ["H", "2i", 0.2067, 0.9072, 0.8481], ["H", "2i", 0.2664, 0.8104, 0.6051], ["H", "2i", 0.4122, 0.6127, 0.8784], ["H", "2i", 0.4471, 0.2618, 0.9868], ["H", "2i", 0.4379, 0.9774, 0.8992], ["H", "2i", 0.407, 0.2043, 0.7652]], "relaxed_in": "r²SCAN+rVV10", "before_relaxation": {"source": "a measured one from the Crystallography Open Database", "space_group": "P-1", "cell": {"a": 5.644, "b": 8.055, "c": 12.716, "alpha": 75.03, "beta": 87.76, "gamma": 87.08}, "sites": [["Ni", "1a", 0, 0, 0], ["C", "2i", 0.0515, 0.6262, 0.1304], ["C", "2i", 0.1616, 0.9918, 0.2256], ["C", "2i", 0.2212, 0.904, 0.4255], ["C", "2i", 0.2641, 0.5012, 0.8937], ["C", "2i", 0.2803, 0.3332, 0.9484], ["C", "2i", 0.3035, 0.895, 0.3231], ["C", "2i", 0.3427, 0.821, 0.5183], ["C", "2i", 0.3661, 0.2868, 0.5945], ["C", "2i", 0.4519, 0.2715, 0.4944], ["C", "2i", 0.4918, 0.2037, 0.6863], ["O", "2i", 0.0142, 0.918, 0.7566], ["O", "2i", 0.1348, 0.4355, 0.4079], ["O", "2i", 0.2306, 0.9732, 0.1333], ["O", "2i", 0.2925, 0.9144, 0.9185], ["O", "2i", 0.3886, 0.3358, 0.3093], ["N", "2i", 0.0536, 0.5248, 0.8442], ["N", "2i", 0.0809, 0.2529, 0.9339], ["N", "2i", 0.315, 0.3542, 0.3971], ["H", "2i", 0.003, 0.3801, 0.1964], ["H", "2i", 0.0813, 0.9671, 0.4321], ["H", "2i", 0.199, 0.6435, 0.155], ["H", "2i", 0.2272, 0.3514, 0.6005], ["H", "2i", 0.2291, 0.9142, 0.8572], ["H", "2i", 0.2869, 0.8277, 0.587], ["H", "2i", 0.3754, 0.5836, 0.8909], ["H", "2i", 0.4083, 0.2801, 0.9898], ["H", "2i", 0.4111, 0.9699, 0.9048], ["H", "2i", 0.4385, 0.2142, 0.7545]]}}, "values": {"formation_energy_eV_per_atom": -0.316, "energy_above_hull_meV_per_atom": 292, "cohesive_energy_eV_per_atom": 4.93, "band_gap_eV": 1.31, "gap_is_direct": false, "least_direct_gap_eV": 1.32, "density_g_per_cm3": 1.79, "volume_Å3_per_atom": 9.19, "magnetic_order": "ferromagnetic", "kind_of_order_is_decided_in_this_method": false, "net_moment_μB_per_formula_unit": 2.0, "covalent_groups_of_non_metals_per_formula_unit": {"C3H4N2": 2, "C7H4NO4": 2, "H2O": 2}, "dimensions_of_bonding": 0, "is_polar": false, "nearest_neighbours_Å": {"O–H": 0.98, "N–H": 1.02, "C–H": 1.07, "O–N": 1.23, "C–O": 1.26, "C–N": 1.32, "C–C": 1.37, "Ni–N": 2.02}, "neighbours": {"Ni": "2 N at 2.02 Å and 4 O (2 at 2.09 and 2 at 2.12 Å) [NiN₂O₄ octahedron, angles 86 to 94°]", "C1": "1 H at 1.08 Å and 2 N at 1.32 and 1.34 Å (N–C–N 110°)", "C2": "2 O at 1.26 and 1.27 Å (125° apart) and 1 C at 1.51 Å", "C3, C7, C8 and C10": "1 H at 1.08 Å and 2 C at 1.38 to 1.40 Å (C–C–C 118 to 121°)", "C4 and C5": "1 H at 1.07 to 1.08 Å, 1 C at 1.37 Å and 1 N at 1.37 to 1.38 Å (C–C–N 106 to 109°)", "C6": "3 C (1 at 1.39, 1 at 1.40 and 1 at 1.51 Å)", "C9": "2 C at 1.39 Å and 1 N at 1.46 Å", "O1": "1 C at 1.26 Å", "O2 and O5": "1 N at 1.23 Å", "O3": "1 C at 1.27 Å and 1 Ni at 2.12 Å (C–O–Ni 122°)", "O4": "2 H at 0.98 and 1.00 Å (108° apart) and 1 Ni at 2.09 Å", "N1": "1 H at 1.02 Å and 2 C at 1.34 and 1.37 Å (C–N–C 108°)", "N2": "2 C at 1.32 and 1.38 Å (106° apart) and 1 Ni at 2.02 Å", "N3": "2 O at 1.23 Å (124° apart) and 1 C at 1.46 Å", "H1": "1 N at 1.02 Å, facing 1 O at 2.03 Å (N–H···O 150°)", "H2, H3, H4, H6, H7, H8 and H10": "1 C at 1.07 to 1.08 Å", "H5": "1 O at 1.00 Å, facing 1 O at 1.62 Å (O–H···O 164°)", "H9": "1 O at 0.98 Å, facing 1 O at 1.84 Å (O–H···O 159°)"}, "lowest_mixture_of_other_formulas": [{"formula": "NH4CH2O2N", "space_group": "Ibam", "share_of_atoms": 0.482, "formation_energy_eV_per_atom": -0.731, "structure_is_from": "the Materials Project"}, {"formula": "C", "share_of_atoms": 0.281}, {"formula": "(NH4)2CO3·H2O", "space_group": "Pnma", "share_of_atoms": 0.149, "formation_energy_eV_per_atom": -0.855, "structure_is_from": "OQMD"}, {"formula": "NiCO3", "space_group": "R-3c", "share_of_atoms": 0.088, "formation_energy_eV_per_atom": -1.456, "structure_is_from": "the Materials Project"}], "energy_above_that_mixture_meV_per_atom": 292}, "measured": ["Measured at 295 K: a = 5.644 Å, b = 8.055 Å, c = 12.716 Å, α = 75.03°, β = 87.76° and γ = 87.08° (Acta Crystallographica E, 2004; COD 2203103). The relaxed volume is 6.0% smaller. In the measured cell, the relaxed fractional coordinates put every atom but H within 0.14 Å of its measured place, and every H within 0.33 Å. A measured place of H is often rough, above all where it was found with X-rays, which hardly see H and put it too near the atom that it is bonded to."], "notes_on_the_results": {"notes": ["DFT reaches this structure both by itself and after a learned potential has taken the relaxation's first steps. No distortion of lower symmetry was looked for, except any that an order of spins or orbitals brings, so the crystal may be unstable against one.", "Another state ties with parallel spins, which are shown by convention.", "The lowest orders that were compared lie within 1 meV per magnetic atom of each other, so in this method the crystal would order only below about 10 K, if at all, unless other pairs of spins couple more strongly.", "Its volume ends 6% smaller than in the measured structure from which it began. The calculation leaves out thermal and zero-point expansion.", "The strongest bonds, judged by their lengths, form separate NiC₂₀O₁₀N₆H₂₀ groups, and the shortest contact between those is O–H at 1.84 Å. Between atoms other than H it is O–O at 2.78 Å.", "The magnetic order is undecided, since the lowest states are too close to rank with confidence.", "The band gap is indirect, from the zone-boundary point k = (0.5, 0, 0) to a point near k = (0.39, 0.27, −0.25). Both edges of the gap belong to the majority spin. The least direct gap within one spin lies at a point near k = (0.39, 0.22, −0.28). Here k is in the reciprocal axes of the conventional cell."]}, "run_times": {"relaxation_and_ground_state": ["The learned potential PET-OMat, first guess at the structure, which DFT may not use (57 atoms): 22 s on 4 vCPUs (Intel Xeon).", "r²SCAN+rVV10 single point, 18 runs: from 8 s (57 atoms, 18 k-points, light settings) to 51 s (57 atoms, 96 k-points, spin-polarised) on 16 vCPUs, summing to 4.9 min.", "r²SCAN+rVV10 relaxation, 6 runs (spin-polarised): from 27 s (57 atoms, 36 k-points, 2 steps) to 1.8 min (57 atoms, 36 k-points, 16 steps) on 16 vCPUs, summing to 6.3 min.", "r²SCAN+rVV10 single point with band energies, 3 runs (57 atoms, 96 k-points, spin-polarised): from 46 s (bands at 15 k-points) to 1.8 min (bands at 38 k-points) on 16 vCPUs, summing to 3.9 min.", "Together these used 4.1 vCPU-hours."]}}